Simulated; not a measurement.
{"formula": "LaPdBi", "space_group": "F-43m", "property": "point defect", "of": {"defect": "Bi vacancy"}, "method": {"name": "DD-RSH-CAM supercell at one k-point, with the atoms held where r²SCAN+rVV10 left them after a search in PBEsol, and corrected for its size", "program": "VASP 6.6.1, with our DFT code for the band gap and the permittivities, and pydefect 0.10.1 for the correction"}, "notes": ["Charges from +3 to −1 were calculated, in a supercell of 48 atoms whose images lie 11.9 Å apart. There, at one mean-value k-point, away from Γ, VASP relaxed nine defect structures with PBEsol, and then, with r²SCAN+rVV10, the best at each charge that the defect held. A relaxation stops, often at its first step in the second functional, once it is predicted to gain under 4 meV more in the first or 8 meV in the second, and that gain is counted. One that runs out of steps may have up to 50 meV left. The size correction (after Kumagai and Oba) uses a static permittivity of 21.", "A shallow level's depth isn't the hybrid's own, since the model takes its mass and permittivity from the study in r²SCAN.", "The remaining notes are on the crystal's structure and ground state.", "The ground state's two gaps alone don't show whether spin–orbit coupling has inverted the bands.", "Without spin–orbit coupling, the gap in r²SCAN+rVV10 of a compound of Pb, Bi or Po can be far wider than the real one, as it is in PbTe and Bi₂Te₃.", "With spin–orbit coupling a gap in r²SCAN+rVV10 is usually too narrow, unless the bands are inverted, so it needn't be nearer the real one than the gap without."], "caution": "Some of these results are doubtful; see the notes after them.", "values": {"host_band_gap_eV": 0.26, "stable_charges": [1, 0], "transition_levels": [{"charges": "+1/0", "above_valence_band_eV": 0.25, "below_conduction_band_eV": 0.01, "kind": "shallow donor"}]}, "structure": {"cell": {"a": 6.888}, "sites": [["La", "4a", 0, 0, 0], ["Pd", "4c", 0.25, 0.25, 0.25], ["Bi", "4b", 0.5, 0.5, 0.5]], "relaxed_in": "r²SCAN+rVV10", "starting_structure": "a calculated one from the Materials Project"}, "ground_state": {"method": "r²SCAN+rVV10", "program": "our DFT code", "energy_above_hull_meV_per_atom": 0, "magnetic_order": "none"}, "notes_on_the_results": {"notes": ["VASP then ran DD-RSH-CAM on two of the defect's structures and on the perfect cell, with the atoms held. Those are the states that were stable in r²SCAN or might become so, and the hybrid hasn't tested any other charge. The valence-band top is the perfect cell's highest level, moved by r²SCAN's step from its k-point to the true top, and the gap of 0.3 eV is DD-RSH-CAM's by our DFT code. These values leave out spin–orbit coupling, which narrows the ground state's gap by 0.19 eV. DD-RSH-CAM's share of exact exchange falls from 100% at short range to 5% at long range, which is the inverse of the crystal's electronic permittivity, and is half way between at 0.4 Å. Where a band edge is made of d levels whose shell isn't full, DD-RSH-CAM's gap can be far too wide: by 1 to 3 eV in the monoxides from MnO to NiO (Liu et al., 2020, J. Phys.: Condens. Matter 32, 015502). In our tests it is 0.7 eV too wide in TiO₂, whose shell is empty, and in LiCoO₂, whose cobalt has no moment, it is 6.5 eV where HSE06 gives 4.2.", "As the Fermi level rises through the gap, the defect's charge goes from +1 to 0. (+1/0) is shallow: no deeper state of its electron was found, and a hydrogen-like model with a calculated band mass of 0.43 free-electron masses binds it by roughly 0.013 eV. No negative state was found to be stable in the gap.", "Counting from the valence-band top, the study from r²SCAN+rVV10's energies, in HSE06's gap of 0.5 eV, has (+2/+1) not settled; (+1/0) not settled. Not all of that study's levels are settled.", "At a charge of +1, its 4 nearest Pd (at first 2.98 Å away) move about 0.25 Å outwards, and its 6 nearest La (at first 3.44 Å away) move about 0.05 Å inwards.", "Much of the conduction-band bottom lies on La, whose 4f levels r²SCAN+rVV10 misplaces, so the defect's levels are less sure than usual. This method can miss carriers that trap themselves on low-spin Co in its oxides, so it may miss one on Pd here, and a shallow level may in truth be deep."], "on_the_method": {"known_error": "This sort of defect wasn't checked systematically, but donors' levels deeper than 0.1 eV were 0.4 eV from measured ones on average, and anion vacancies' 0.2 eV."}}, "run_times": {"this_property": ["Our DFT code, r²SCAN DFPT permittivity and Born charges with their ground state (3 atoms, 8×8×8 k-mesh, 12×12×12 k-mesh for the density and further k-points of its own for the field's response): 72 s on 4 vCPUs (AMD EPYC).", "Our DFT code, RPA@r²SCAN dielectric matrix at one q-point with its ground state (3 atoms, 2×2×2 k-mesh, 733 empty bands, 150 eV screening cutoff): 14 s on 4 vCPUs (Intel Xeon).", "Our DFT code, DD-RSH-CAM single point (3 atoms, 6×6×6 k-mesh): 16 s on 16 vCPUs (Intel Xeon).", "Our DFT code, DD-RSH-CAM's screened stand-in single point with band energies (3 atoms, 6×6×6 k-mesh, bands at 1 k-point): 31 s on 16 vCPUs (Intel Xeon).", "Our DFT code, r²SCAN single point, 2 runs (3 atoms): 5 s (5×5×5 k-mesh) and 5 s (8×8×8 k-mesh) on 4 vCPUs (AMD EPYC).", "Our DFT code, r²SCAN single point with band energies, 2 runs (3 atoms, 7×7×7 k-mesh): 4 s (bands at 8 k-points) and 7 s (bands at 69 k-points) on 4 vCPUs (AMD EPYC).", "Our DFT code, HSE06 single point with band energies (3 atoms, 6×6×6 k-mesh, bands at 1 k-point): 10 s on 16 vCPUs (AMD EPYC).", "Our DFT code, r²SCAN single point with band energies (3 atoms, 6×6×6 k-mesh, bands at 4 k-points): 3 s on 4 vCPUs (Intel Xeon).", "Our DFT code, r²SCAN DFPT Γ-point phonons, permittivity and Born charges with their ground state (3 atoms, 8×8×8 k-mesh, 12×12×12 k-mesh for the density and further k-points of its own for the field's response): 52 s on 4 vCPUs (Intel Xeon).", "pydefect, finite-size charge corrections, 13 runs: 2 to 3 s each on 4 vCPUs, summing to 27 s.", "Its runs, timed or not, include those on the perfect crystal, and the semilocal search for the defect's structures."]}}